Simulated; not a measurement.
{"formula": "Sr2Pt4Zn3Si", "space_group": "P-4m2", "property": "orbital make-up of the electronic states", "method": {"name": "r²SCAN, with Löwdin's projections of the states", "program": "our DFT code", "known_error": "In our tests on 61 crystals, our DFT code and VASP agreed within 0.05 eV on a centre and 1 point on a share nine times in ten, but another choice of orbitals often changes a share by 10 to 60% of itself, and typically moves a centre by 0.1 eV, or by 0.3 for an early metal's d and 0.7 for a metal's p."}, "notes": ["Our DFT code projects the states on free atoms' orbitals, made orthogonal by Löwdin's method, and our own script averages over energy, so counts and shares are approximate.", "A shell's centre is the mean energy of the middle 80% of its filled states, over all its element's atoms, and its marks are the means around their 10% and 90% points. Its count includes its share of the bonds, so a formally empty shell has one too.", "In our tests against measurement (in arXiv:1505.05245 and arXiv:2007.11150), r²SCAN put the d states of Zn and Cd 1.6 to 3.2 eV too high.", "Energies are from the Fermi level, and states are counted down to −12 eV, or −17 for Zn 3d and Si 3p. A shell may have gaps between its marks, so its centre is a mean and needn't be a level. Weight in a distant band can pull a mark far out, and the centre too.", "Densities of states are of both spins, and are converged to about 5%, except beside narrow peaks and in dips. Those at the Fermi level are averaged over about 0.1 eV, so beside a steep edge they take in its tail.", "The rest of the states lies in shells that aren't named, such as most elements' outer s, or in no orbital, as between the atoms. Most metals' empty p shells aren't projected on, so their neighbours' counts and shares take in part of that weight.", "The empty d shell of Sr is projected on for the shares, and not for the counts.", "The d shell of Sr is wide enough to take in part of the neighbours' states, so its weight at the Fermi level can be too high.", "These states are calculated without spin–orbit coupling, which would split Pt 5d."], "values": {"filled_shells": {"Pt 5d": {"electrons_per_atom": 9.3, "centre_eV": -3.34, "lower_mark_eV": -5.4, "upper_mark_eV": -1.9}, "Zn 3d": {"electrons_per_atom": 10.0, "centre_eV": -7.29, "lower_mark_eV": -7.6, "upper_mark_eV": -6.5}, "Si 3p": {"electrons_per_atom": 3.1, "centre_eV": -3.73, "lower_mark_eV": -6.8, "upper_mark_eV": -0.4}}, "states_at_the_fermi_level_per_eV_per_atom": 0.44, "mean_states_per_eV_per_atom_in_ranges_from_the_fermi_level": {"−1.5 to 0 eV": 0.33, "−0.3 to 0 eV": 0.46, "0 to 0.3 eV": 0.37, "0 to 1.5 eV": 0.4}, "shares_at_the_fermi_level_percent": {"Pt 5d": 22, "Sr 4d": 20, "Si 3p": 19, "Zn 3d": 1, "the rest": 38}, "states_at_the_fermi_level_per_eV_per_atom_of_its_element": {"Sr 4d": 0.45, "Pt 5d": 0.25, "Zn 3d": 0.009, "Si 3p": 0.83}}, "structure": {"cell": {"a": 4.336, "c": 10.197}, "sites": [["Sr", "2g", 0, 0.5, 0.2446], ["Pt", "1a", 0, 0, 0], ["Pt", "1b", 0.5, 0.5, 0], ["Pt", "2g", 0, 0.5, 0.6164], ["Zn", "1c", 0.5, 0.5, 0.5], ["Zn", "2g", 0, 0.5, 0.8672], ["Si", "1d", 0, 0, 0.5]], "relaxed_in": "r²SCAN", "starting_structure": "a calculated one from the Alexandria database"}, "ground_state": {"method": "r²SCAN", "program": "our DFT code", "energy_above_hull_meV_per_atom": 53, "magnetic_order": "none"}, "notes_on_the_results": {"notes": ["Within 1.5 eV of the Fermi level the density of states, per eV and atom and averaged over about 0.1 eV, is highest (0.49) at −0.10 eV. Within 1.5 eV of the Fermi level it is lowest (0.21) at −0.50 eV."]}, "run_times": {"this_property": ["Our DFT code, r²SCAN single point with density of states, 2 runs (10 atoms, 256 k-points, 1,575-point k-mesh for the density of states): 50 to 58 s each on 16 vCPUs (Intel Xeon).", "Of these, the runs added for the analysis of the shells (methods run: r²SCAN) used 15 vCPU-minutes.", "Of these, the runs added for the analysis of the Fermi level (methods run: r²SCAN) used 13 vCPU-minutes.", "A calculation may also rest on runs that weren't added for it."]}}